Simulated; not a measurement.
{"formula": "BaGeP", "space_group": "P2_1/m", "property": "optical response and colour of a metal", "method": {"name": "r²SCAN+rVV10", "program": "dft", "known_error": "In our tests on 21 metals, its reflectance near 633 nm missed the measured one by 4 percentage points in the median, but by 19 to 28 in copper, TiN and AuAl₂, and in an earlier test by 38 in VN."}, "notes": ["The spectrum is that of independent particles, without local fields or spin–orbit coupling. The free electrons' damping isn't calculated, but taken as 0.1 eV. The transitions between bands are smeared by 0.1 eV, and their lifetimes, which would smooth peaks and dips, are left out.", "A reflectance is a flat surface's at normal incidence, and the colour is that of its mirror reflection in daylight. They and ε are means over polarisations. The film is free-standing and has that mean ε, and the sunlight is AM1.5G. The sphere is far smaller than the wavelength, and a value for a range is a mean over photon energy. The dip is the lowest clear local minimum from 390 to 750 nm, and its place is only rough.", "The lowest plasmon is taken as the first energy at which ε₁ rises through zero with an ε₂ under 2, or under 5 if that zero is sharp. The strongest peak of energy loss can lie far higher. Over 8 eV ε₁ often grazes zero, so the plasmon can be many eV wide, and another zero could have counted. Its energy hasn't been tested against measurement."], "values": {"unscreened_plasma_energy_of_free_electrons_eV": 2.8, "least_unscreened_plasma_energy_over_polarisations_eV": 1.84, "polarisation_of_plasmon_and_onset": "in the direction in which the crystal conducts best", "lowest_plasmon_eV": 11.44, "interband_onset_eV": null, "reflectance_percent": {"450 nm": 24, "550 nm": 31, "633 nm": 29, "650 nm": 29}, "permittivity_at_633_nm": {"ε1": 6.1, "ε2": 6.4}, "dip_in_reflectance": {"wavelength_nm": 450, "reflectance_percent": 24}, "interband_ε2": {"0.5 eV": 5.5, "0.75 eV": 4.0, "1 eV": 4.3, "1.25 eV": 7.6, "1.5 eV": 7.4, "2 eV": 6.3, "3 eV": 5.9, "5 eV": 8.8}, "colour_CIELAB": {"L*": 62, "a*": -2, "b*": 7, "C*": 8}, "sunlight_absorbed_by_an_opaque_piece_percent": 67, "daylight_through_a_10_nm_film_percent": 49, "width_of_hyperbolic_range_eV": 0.26, "absorption_of_a_small_sphere_in_water_um2_per_um3": {"400 to 700 nm": 13, "700 to 1350 nm": 8.5}, "mean_interband_ε2_from_800_to_2500_nm": 5.7}, "structure": {"cell": {"a": 4.661, "b": 4.549, "c": 8.603, "beta": 103.2}, "sites": [["Ba", "2e", 0.1661, 0.25, 0.2888], ["Ge", "2e", 0.4035, 0.25, 0.9335], ["P", "2e", 0.3265, 0.25, 0.669]], "relaxed_in": "r²SCAN+rVV10", "starting_structure": "a calculated one from the Alexandria database"}, "ground_state": {"method": "r²SCAN+rVV10", "program": "dft", "energy_above_hull_meV_per_atom": 64, "magnetic_order": "none"}, "notes_on_the_results": {"notes": ["The free electrons' plasma energy is 2.80 eV (3.9 along b, 2.2 at 5° from a and 1.8 nearly perpendicular to the ab plane). The plasmon is given for light polarised in the direction in which the crystal conducts best. That polarisation's ε₁ first rises through zero at 1.09 eV, but with an ε₂ of 7.0 that is too damped to count as a plasmon. The lowest zero that is sharp, or has little loss, is the plasmon at 11.44 eV.", "Up to 8 eV, the mean ε₂ of the transitions between bands has local peaks of 8.3 at 1.4 eV, 8.4 at 2.2 eV, 7.3 at 3.3 eV and 10 at 5.2 eV. For light polarised in the direction in which the crystal conducts best, the ε₂ of the transitions between bands is already over 1 at 0.3 eV, the lowest energy that is looked at, so no onset is given. A clear window, in which it stays under 1 just above the plasmon, is looked for only where the plasmon lies under 5 eV.", "At 633 nm, by axis, ε is 1.3 + 6.9i along b, 4.6 + 2.6i along a and 12 + 9.7i perpendicular to the ab plane. Depending on the polarisation, the reflectance runs from 17 to 38%, a contrast of 21 points.", "Between 0.5 and 5 eV, a small sphere of it in water absorbs with its most prominent peak at 2.40 eV, where its cross-section for each volume is 16 μm² per μm³ and ε is 1.3 + 4.8i for the polarisation that absorbs most. By 5 eV that cross-section has risen further, to 35. The sphere's plasmon needs ε₁ near −3.5 and a small ε₂.", "From 0.66 eV to 0.92 eV the crystal is hyperbolic: ε₁ is negative for one polarisation and positive for another, and in both larger in size than ε₂. The loss matters least at 0.84 eV, where ε is −10 + 6.4i along b and 10 + 6.4i nearly perpendicular to the ab plane. Its lower end is set by the positive ε₁, and just beyond it ε is 7.2 + 7.5i perpendicular to the ab plane. Its upper end is set by the negative ε₁, and just beyond it ε is −5.9 + 6.1i along b."]}, "run_times": {"this_property": ["r²SCAN+rVV10 single point with independent-particle optics (6 atoms, 336 k-points, 168-point k-mesh for the optics, 89 bands, k·p interpolation between the k-points): 63 s on 4 vCPUs (Intel Xeon)."]}}